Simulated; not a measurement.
{"formula": "ScP2S6", "space_group": "R3", "property": "one free layer's structure and bands, and the energy to peel it off the crystal", "method": {"name": "r²SCAN+rVV10", "program": "dft", "known_error": "In our tests its exfoliation energies lay within the wide scatter of measurements for three crystals and 35% under the one measurement for a fourth, and of gapless layers only graphene has been compared, whose work function it put 0.3 eV too low."}, "notes": ["The layer's values leave out spin–orbit coupling.", "The shortest contact between the crystal's layers is S–S.", "The layer was relaxed with about 14 Å of vacuum between its images, keeping its symmetry, and wasn't tested for distortions or unstable vibrations. Its cell is converged to about 0.3% by its stress, with any steps made between relaxations in fixed cells.", "The space group and the ground state are the bulk crystal's, as are the sizes of the errors in the later notes, though their warnings about the method hold for the layer too."], "caution": "Some of these results are doubtful; see the notes after them.", "structure": {"free_layer": {"layer_group_in_its_standard_setting": "p312", "cell": {"a": 6.071, "b": 6.071, "gamma": 120.0}, "columns": ["element", "x", "y", "height_Å"], "atoms": [["Sc", 0.0, 0.0, 0.0], ["P", 0.3333, 0.6667, -1.132], ["P", 0.3333, 0.6667, 1.132], ["S", 0.0227, 0.6852, -1.663], ["S", 0.3148, 0.3375, -1.663], ["S", 0.6625, 0.9773, -1.663], ["S", 0.0227, 0.3375, 1.663], ["S", 0.3148, 0.9773, 1.663], ["S", 0.6625, 0.6852, 1.663]], "relaxed_in": "r²SCAN+rVV10"}, "bulk_crystal": {"cell": {"a": 6.071, "c": 19.154}, "sites": [["Sc", "3a", 0, 0, 0], ["P", "3a", 0, 0, 0.2731], ["P", "3a", 0, 0, 0.393], ["S", "9b", 0.0184, 0.3389, 0.0857], ["S", "9b", 0.0214, 0.6844, 0.9134]], "relaxed_in": "r²SCAN+rVV10", "starting_structure": "a calculated one from the Alexandria database"}}, "values": {"exfoliation_energy_meV_per_Å2": 16.6, "exfoliation_energy_meV_per_atom": 59, "exfoliation_energy_from_a_better_stacking_meV_per_Å2": 17.3, "layer_band_gap_eV": 0.0, "layer_states_at_fermi_level_per_eV_per_atom": 0.7, "layer_work_function_eV": 6.9, "layer_magnetic_order": "none", "layer_thickness_between_outermost_nuclei_Å": 3.33, "layer_strain_when_freed_percent": 0.0, "layer_spacing_in_the_crystal_Å": 6.38, "shortest_contact_between_layers_Å": 3.66}, "ground_state": {"method": "r²SCAN+rVV10", "program": "dft", "energy_above_hull_meV_per_atom": 96, "magnetic_order": "none"}, "notes_on_the_results": {"notes": ["By an estimate from runs of rigid layers, the crystal would gain 0.7 meV/Å² by sliding its layers to another stacking."]}, "run_times": {"this_property": ["r²SCAN+rVV10 single point, 8 runs (9 atoms): from 14 s to 32 s (both of those: 891 k-points) on 16 vCPUs (AMD EPYC), summing to 3.1 min.", "r²SCAN+rVV10 single point, 2 runs (9 atoms, 81 k-points, cell with vacuum): 13 to 16 s each on 4 vCPUs (AMD EPYC).", "r²SCAN+rVV10 relaxation in a fixed cell, 2 runs (9 atoms, 81 k-points, cell with vacuum, 5 steps): 8 to 10 s each on 16 vCPUs (AMD EPYC).", "r²SCAN+rVV10 single point with band energies (9 atoms, 81 k-points, bands at 68 k-points, cell with vacuum): 14 s on 16 vCPUs (AMD EPYC).", "Together these used 61 vCPU-minutes."]}}